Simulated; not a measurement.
{"formula": "YCu3Mn4O12", "space_group": "Im-3", "property": "plasma frequency and Fermi velocity", "method": {"name": "r²SCAN+U (U = 1.7 eV on Mn)", "program": "The DFT code and BoltzTraP2 26.3.1", "known_error": "In our tests on 28 metals, its plasma frequencies missed the measured ones by 13% in the median and were mostly too high, most of all in the magnets Fe and FeSn, at 1.7 and 2.6 times the measured."}, "notes": ["BoltzTraP2 interpolated the bands from 76 irreducible k-points. The sums over the Fermi surface are at 300 K, without spin–orbit coupling. The plasma frequency is Drude's, unscreened. All electrons are taken to have one mean free path λ, which isn't calculated. Correlations that make electrons heavier are left out.", "These figures depend on the U, and this method can leave a real Mott insulator metallic.", "These are the figures of the magnetic order that is given, and can change much with that order.", "The remaining notes are on the crystal's structure and ground state.", "r²SCAN binds monovalent Cu in oxides too weakly against divalent Cu and the metal, by about 0.1 eV for each Cu atom in our test against measurement. So it makes Cu₂O unstable against CuO and Cu, though the real one is stable.", "r²SCAN+U can choose the wrong magnetic order, or give one to a crystal that really has none."], "caution": "The crystal's structure or ground state is in some doubt; see the notes after the results.", "structure": {"cell": {"a": 7.256}, "sites": [["Y", "2a", 0, 0, 0], ["Cu", "6b", 0, 0.5, 0.5], ["Mn", "8c", 0.25, 0.25, 0.25], ["O", "24g", 0, 0.1772, 0.298]], "relaxed_in": "r²SCAN+U (U = 1.7 eV on Mn)", "starting_structure": "a measured one from the Crystallography Open Database"}, "values": {"plasma_frequency_eV": 2.01, "rms_fermi_velocity_1e5_m_per_s": 2.96, "resistivity_times_mean_free_path_1e-16_ohm_m2": 39.1, "spin_polarisation_of_current_percent": 100}, "ground_state": {"method": "r²SCAN+U", "program": "dft", "energy_above_hull_meV_per_atom": 11, "magnetic_order": "ferrimagnetic"}, "notes_on_the_results": {"notes": ["The mean plasma frequency is 2.01 eV for the majority spin and 0.00 eV for the minority spin, which add in squares. In these sums the two spins have 0.17 and 0.00 states per eV and atom. With one relaxation time, the current's spin polarisation is 100%, in favour of the majority spin.", "The remaining notes are on the crystal's structure and ground state.", "The crystal comes out as a metal with its U, which suits insulators: a U favours moments, and an order of charges or orbitals that would open a gap can be missed."]}, "run_times": {"this_property": ["r²SCAN+U single point with band energies, 3 runs (20 atoms, 8×8×8 k-mesh, spin-polarised): from 16 s (bands at 35 k-points) to 47 s (bands at 320 k-points) on 16 vCPUs (AMD EPYC), summing to 81 s.", "BoltzTraP2, band interpolation and Boltzmann transport, 2 runs (20 atoms, 5 bands): 4 s (35 irreducible k-points) and 4 s (76 irreducible k-points) on 4 vCPUs (AMD EPYC).", "Together these used 22 vCPU-minutes."]}}